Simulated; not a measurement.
{"film": "amorphous In–Ga–Zn oxide (In:Ga:Zn = 2:1:2)", "defect": "an oxygen vacancy", "method": "Plane-wave PAW DFT in VASP 6.6.1, with the potentials In_d, Ga_d_GW, Zn, O and H, at 450 eV, in a periodic amorphous cell of about 72 metal atoms, made self-consistent at the one k-point (¼, ¼, ¼). Each run begins with a rough one in PBEsol, which in a charged cell gives a BRMIX warning, as it starts from neutral atoms. Every run is a single point at a structure that r²SCAN relaxed in our DFT code, in a cell that a learned potential had quenched. A defect's structure is a minimum from a search about one site. It needn't be the lowest there, nor its charge the stable one. The cell has one defect for about 100 O, and a uniform background cancels any charge. Its O are matched to the perfect film's by the least movement, which also names any vacant site, and a distance from the defect is from the nearest of that site and its H. The O K edge is the absorption of X-rays by one O's 1s electron, in the dipole approximation, as the mean of three polarisations. The cell is made self-consistent, without spin, with a whole 1s electron or half of one taken from that O and from the cell, in the meta-GGA r²SCAN or LAK. With that density held, the empty levels are found at four special k-points. A line's energy is its level, plus the cost in total energy of the whole hole in the same functional, plus one constant for each method, which puts crystalline ZnO's highest peak at 537.6 eV, the median of seven published spectra, which span 1.1 eV. Lines are Gaussians, 1 eV wide at half height, and there are no vibrations or excitations of a second electron. Everything is for 528 to 548 eV. The edge is where the cross-section first reaches 0.25 Mb, the mean energy is weighted by it, and a peak is a maximum that stands out by 3% of the highest. An initial-state shift is the depth of r²SCAN's 1s level with no hole, less the mean in the perfect cell. For that, the levels of the half of the atoms that lie furthest from the defect are aligned with the perfect cell's. The O is the hydroxyl's, or at a vacancy the one within 4 Å whose level the vacancy changes most, up or down. It's compared with the O at the same site of the perfect film. A film's spectrum would be the mean over all its O. In, Ga and Zn count as bonded to O within 2.65, 2.35 and 2.5 Å, and to H within 2.45, 2.2 and 2.25, and H to O within 1.3.", "film's_making": "The film is modelled by 7 cubic, periodic and stoichiometric cells of 161 atoms, with no surface and no hydrogen of their own. A learned potential cooled each from a melt, at 10 K/ps from 1,900 to 700 K, at no pressure. 1 more of this film's cells was dropped for beginning to crystallise. r²SCAN relaxed the cells to zero pressure, though a cube keeps a shear stress of about 1 GPa, and aged them: it put a vacancy (neutral, and +2) or a proton at each O, or a hydride beside each metal atom, relaxed, undid that and relaxed again, and kept any form that was over 0.04 eV lower with no O–O or metal–metal bond. A wider search can still find lower ones. A sputtered or ALD film isn't made so, and its structure may differ.", "known_errors": "At three sites in r²SCAN with a whole hole, a 3×3×3 mesh in place of the four k-points changed the cross-section by 1% on average, and moved the edge and peaks by at most 0.1 eV, though a faint peak can come or go. No larger cell was tried, and no second code has repeated a spectrum.", "lab_check": "Six measured peaks of crystalline β-Ga₂O₃, In₂O₃ and Mg(OH)₂ were compared with our nearest ones. On the scale that we had fixed beforehand, from the highest peaks of ZnO and MgO, r²SCAN's with a whole hole were 1.0 eV off on average, or 30% of the peaks' spacing, which misses our bar of 15%. That matched different peaks of MgO, so after seeing the spectra we set the scale here on ZnO alone. On it the miss is 0.5 eV (15%) with a whole hole in either functional, which is no fresh test. Half a hole does as well on the oxides, but gives no separate first peak in the hydroxide. The heights weren't checked, and we found no measured spectrum of a film like these or of a defect.", "series": "O K edges: oxygen vacancies in amorphous In–Ga–Zn oxide (In:Ga:Zn = 2:1:2)", "cell": {"name": "cell 2, site 106", "atoms_with_no_defect": "In28 Ga14 Zn28 O91", "side_Å": 12.71, "film's_density_g/cm³": 6.03}, "charge": "0", "metals_about_the_vacant_site_in_the_perfect_film": "Ga2Zn", "atoms_within_4_Å_of_the_defect_or_described_below,_by_their_numbers_in_this_cell,_xyz_in_Å": "the vacant site: 0.00 0.00 0.00; Ga 30: 1.06 -0.70 -0.49; Ga 38: 0.31 1.09 1.20; Zn 47: -1.55 -1.22 0.07; O 115: 0.01 -2.14 -1.18; O 101: -1.46 1.79 1.03; O 91: -2.30 -0.10 -1.41; O 114: 1.81 -1.94 0.74; O 143: 2.22 0.06 -1.81; O 152: 0.76 0.22 2.84; O 134: -1.59 -1.40 2.06; Zn 62: 0.49 -1.78 2.38; O 78: -0.16 2.59 -1.56; In 10: -2.27 2.02 -0.88; O 126: 1.25 2.69 1.31; In 12: 0.96 1.48 -3.01; Zn 48: 0.86 3.64 -0.35; Zn 58: -1.75 -0.47 -3.32; O 116: -2.58 -2.85 -0.37; O 73: 0.09 -0.29 -3.87; In 20: 1.00 -3.81 -0.02", "O": "atom 91", "is": "the most changed O within 4 Å", "neighbours_(and_how_many_O_each_metal_has)": "Zn at 2.00 Å (4 O), Zn at 2.02 Å (4 O), In at 2.18 Å (5 O), In at 2.25 Å (6 O)", "from_the_defect_Å": 2.7, "in_the_perfect_film": "Zn at 2.02 Å (4 O), Zn at 2.03 Å (4 O), In at 2.19 Å (6 O), In at 2.19 Å (6 O)", "moved_from_there_Å": 0.13, "initial-state_shift_in_r²SCAN_eV": 0.27, "of_which_the_change_from_the_perfect_film_eV": 0.19, "absorption_in_the_perfect_film": {"cross-section_in_Mb_at_every_0.5_eV_from_528_eV": {"r²SCAN, whole hole": "0.00 0.00 0.00 0.00 0.00 0.01 0.04 0.12 0.31 0.58 0.84 1.08 1.24 1.13 0.88 0.68 0.62 0.65 0.67 0.75 0.77 0.66 0.57 0.52 0.46 0.45 0.47 0.47 0.44 0.41 0.38 0.36 0.36 0.35 0.33 0.33 0.33 0.31 0.30 0.31 0.34", "r²SCAN, half a hole": "0.00 0.00 0.00 0.00 0.01 0.03 0.09 0.19 0.33 0.49 0.74 1.07 1.24 1.21 1.03 0.86 0.78 0.77 0.89 1.02 0.92 0.79 0.72 0.65 0.61 0.63 0.61 0.58 0.54 0.50 0.47 0.45 0.43 0.41 0.40 0.40 0.37 0.34 0.33 0.37 0.39", "LAK, whole hole": "0.00 0.00 0.00 0.00 0.00 0.01 0.04 0.14 0.33 0.60 0.87 1.13 1.24 1.06 0.81 0.64 0.60 0.63 0.64 0.70 0.74 0.63 0.54 0.50 0.45 0.44 0.47 0.46 0.43 0.40 0.38 0.36 0.35 0.34 0.32 0.32 0.32 0.30 0.30 0.31 0.33"}, "peaks_in_eV_(and_Mb)": {"r²SCAN, whole hole": "534.0 (1.24), 537.8 (0.78), 541.2 (0.48)", "r²SCAN, half a hole": "534.2 (1.25), 537.5 (1.02)", "LAK, whole hole": "533.9 (1.24), 537.8 (0.74), 541.1 (0.47)"}, "edge_eV": {"r²SCAN, whole hole": 531.87, "r²SCAN, half a hole": 531.73, "LAK, whole hole": 531.82}, "mean_energy_eV": {"r²SCAN, whole hole": 538.24, "r²SCAN, half a hole": 538.44, "LAK, whole hole": 538.2}}, "absorption_with_the_defect": {"cross-section_in_Mb_at_every_0.5_eV_from_528_eV": {"r²SCAN, whole hole": "0.00 0.00 0.00 0.00 0.00 0.01 0.03 0.11 0.29 0.61 0.92 1.04 1.01 0.96 0.88 0.81 0.78 0.76 0.72 0.76 0.79 0.74 0.65 0.53 0.43 0.41 0.41 0.39 0.37 0.38 0.38 0.37 0.34 0.32 0.31 0.31 0.32 0.31 0.27 0.26 0.26", "r²SCAN, half a hole": "0.00 0.00 0.00 0.00 0.01 0.03 0.09 0.19 0.36 0.58 0.86 1.05 1.02 0.95 0.94 0.96 0.96 0.90 0.90 1.00 1.02 0.96 0.83 0.68 0.60 0.59 0.53 0.48 0.47 0.48 0.47 0.44 0.41 0.37 0.36 0.39 0.38 0.33 0.29 0.29 0.32", "LAK, whole hole": "0.00 0.00 0.00 0.00 0.00 0.01 0.04 0.13 0.32 0.63 0.94 1.04 1.01 0.97 0.87 0.77 0.74 0.71 0.67 0.72 0.76 0.71 0.62 0.50 0.42 0.40 0.41 0.38 0.36 0.37 0.39 0.37 0.34 0.32 0.30 0.30 0.31 0.30 0.27 0.25 0.26"}, "peaks_in_eV_(and_Mb)": {"r²SCAN, whole hole": "533.5 (1.04), 537.9 (0.79)", "r²SCAN, half a hole": "533.6 (1.06), 537.8 (1.02), 545.7 (0.39)", "LAK, whole hole": "533.5 (1.04), 537.9 (0.76)"}, "edge_eV": {"r²SCAN, whole hole": 531.92, "r²SCAN, half a hole": 531.72, "LAK, whole hole": 531.86}, "mean_energy_eV": {"r²SCAN, whole hole": 538.13, "r²SCAN, half a hole": 538.3, "LAK, whole hole": 538.08}}, "change_from_the_perfect_film_eV": {"edge": {"r²SCAN, whole hole": 0.04, "r²SCAN, half a hole": -0.01, "LAK, whole hole": 0.03}, "mean energy": {"r²SCAN, whole hole": -0.12, "r²SCAN, half a hole": -0.14, "LAK, whole hole": -0.12}}, "run_times": ["r²SCAN ground state, with core levels and field gradients, in VASP, 2 runs (160 to 161 atoms): 577 to 639 s each on 16 vCPUs (AMD EPYC).", "r²SCAN single point with a core hole, and its absorption at that density, in VASP, 2 runs (160 to 161 atoms): 1,875 to 2,305 s each on 16 vCPUs (AMD EPYC, Intel Xeon).", "r²SCAN single point with half a core hole, and its absorption at that density, in VASP, 2 runs (160 to 161 atoms): 1,921 to 2,840 s each on 16 vCPUs (Intel Xeon).", "LAK single point with a core hole, and its absorption at that density, in VASP, 2 runs (160 to 161 atoms): 2,046 to 2,248 s each on 16 vCPUs (AMD EPYC).", "LAK ground state, with core levels and field gradients, in VASP, 2 runs (160 to 161 atoms): 600 to 794 s each on 16 vCPUs (AMD EPYC, Intel Xeon)."]}